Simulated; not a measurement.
{"material": "amorphous SiO₂/largely crystalline HfO₂ with an oxide layer of 75% V and 25% Sc", "family": "dipole layers between amorphous silica and largely crystalline hafnia", "design": {"dopant": "V", "codopant": "Sc", "share": 25}, "added_cations_1e14_per_cm2": {"Sc": 1.81, "V": 5.44}, "method": "Learned potentials made this structure. NEP89 quenched the two films, and PET-MAD relaxed them, and then, with every mass set to 25 u, melted the middle of the stack at 5000 K, held it at 3200 K for 4.5 ps, cooled it to 1400 K in 9 ps and then to 100 K, and relaxed it. r²SCAN at 500 eV (PAW, Γ point, dipole correction) then relaxed it for up to 12 steps, towards 0.12 eV/Å. Atoms tagged 0 stayed where the potentials put them, and those tagged 2 moved as one body. The undoped stacks' and crystalline oxides' values were calculated beforehand in the DFT code, with the same PAW files. A threshold shift is the vacuum step of a blank, which is the same stack with a layer of HfO₂, less this stack's.", "check_against_measurements": "This method missed its check: for six elements, differences between mean shifts were 0.32 V off, where 0.25 was allowed and predicting no change gives 0.44. That supports a large change's direction, and not its size. The other quantities are unchecked. Measured with Sc alone, in other stacks: −0.05 V for a whole film of its oxide, with fixed charge taken out (Adachi et al., ECS Transactions 11(4), 157, 2007). No measured shift was compared for V.", "limits": "There is no silicon channel, gate metal or fixed charge, and the layer was put at the interface by hand. The potentials have no explicit long-range electrostatics. PET-MAD's energies favour large dipoles more than r²SCAN's do, so it probably exaggerates differences between layers. The slab's free faces can set its gap. The melt's height is fixed by an assumed volume for each oxide, which the added thickness mostly repeats.", "note": "This is one small glass. Its step scatters from glass to glass by 0.6 to 1.2 V, depending on the layer, so only the mean of many is a prediction. A state's shares are as the DFT code divides it among the atoms, and another division would give other shares.", "zero_of_the_shifts": "The blank only adds HfO₂ to HfO₂, which should shift nothing, yet its vacuum step lies 0.26 ± 0.05 V from that of the stack with no layer, for an unknown cause. So the zero of these shifts is unsure by about that much, and those from the blank were mostly more negative than the measured ones. This layer's mean shift is negative from the blank and positive from the stack with no layer, so the calculation doesn't show which way it moves a threshold.", "threshold_shift_of_all_cells_V": {"mean": -0.127, "standard_error": 0.072, "cells": 121, "mean_from_the_stack_with_no_layer": 0.141}, "r2SCAN": {"vacuum_step_hafnia_less_silica_eV": -1.827, "slab_gap_eV": 1.408, "highest_filled_state_shares": {"O": 0.95, "Si": 0.05, "Hf": 0.0, "V": 0.0, "Sc": 0.0}, "lowest_empty_state_shares": {"O": 0.26, "Si": 0.0, "Hf": 0.01, "V": 0.73, "Sc": 0.0}, "threshold_shift_V": 0.257, "largest_force_left_eV_per_angstrom": 0.243, "dopants": {"Sc": {"effective_coordination_number": 4.06, "oxygen_bond_angstrom": 2.034, "share_of_its_oxygens_on_Si": 0.33, "share_of_its_oxygens_on_Hf": 0.44}, "V": {"effective_coordination_number": 3.7, "oxygen_bond_angstrom": 1.716, "share_of_its_oxygens_on_Si": 0.19, "share_of_its_oxygens_on_Hf": 0.52}}, "Si_O_Si_bridges": 44, "oxygens_on_one_Si": 8, "O_O_bonds": 0}, "structure_from_the_learned_potentials": {"cell_angstrom": [10.5, 10.5, 30.0], "elements": "O Si Si O O Si Si O O Si O O O O O O Si Si O O O O O Si O O O O O Si O O Si Si Si O O O O O Si O Si O O Si O Si O O O O O O Si Si Si O Si O Si O O O O O Si Si Si O O O O O O O Hf O O Hf Hf O Hf O Hf O O Hf O O O Hf O O Hf O Hf O O Hf O O O O Hf O O O Hf Hf O O O Hf O Hf O Hf O O O Hf O Hf O Hf O O O Hf O O Hf O O Hf O Hf O O O Hf O O V O V V V O O Sc O O O O O O O O O O O O Sc O V O V O", "tags": "01110110100100100000110011110000010110001101001101000110001101001101100012212112121121211212222111121122221221122221211121122112121112212211212211111111111111111111111111", "positions_angstrom": [[3.617, 1.126, 7.507], [0.484, 10.254, 12.742], [8.109, 0.925, 12.01], [8.106, 0.797, 10.407], [2.63, 7.328, 5.681], [4.016, 3.463, 13.809], [1.354, 1.678, 10.894], [6.095, 4.151, 5.918], [5.724, 7.679, 11.552], [1.507, 3.139, 6.304], [9.418, 0.23, 6.135], [0.294, 6.587, 10.83], [2.141, 4.634, 6.065], [0.182, 6.115, 6.127], [6.178, 3.047, 10.34], [10.441, 2.784, 5.971], [6.279, 2.517, 6.108], [1.749, 6.162, 6.457], [7.219, 9.412, 6.986], [8.988, 1.961, 8.057], [1.645, 0.383, 11.831], [7.786, 2.517, 12.333], [2.459, 2.173, 5.407], [8.832, 9.543, 7.087], [5.169, 3.116, 12.734], [2.027, 8.359, 10.125], [8.214, 6.915, 11.045], [2.111, 6.957, 14.761], [9.32, 8.074, 6.691], [2.61, 7.685, 8.776], [4.846, 8.746, 6.448], [6.202, 2.205, 7.707], [6.778, 5.261, 6.908], [6.771, 6.344, 11.484], [9.443, 6.507, 7.063], [0.183, 1.235, 9.877], [7.077, 0.02, 12.919], [1.699, 2.822, 7.898], [9.465, 6.393, 8.694], [7.808, 2.2, 5.656], [1.268, 7.695, 11.392], [5.888, 5.795, 10.243], [3.26, 8.761, 6.224], [9.243, 4.548, 10.813], [5.09, 1.649, 5.391], [9.194, 1.832, 6.433], [2.729, 1.833, 10.046], [2.042, 5.9, 13.474], [9.324, 9.931, 8.586], [6.912, 4.983, 12.376], [3.969, 6.852, 9.09], [2.619, 8.9, 7.702], [6.53, 4.688, 8.408], [0.402, 8.707, 12.326], [6.483, 3.459, 11.879], [3.077, 2.262, 8.535], [6.088, 8.315, 7.354], [6.265, 6.781, 6.863], [9.395, 6.048, 10.279], [0.812, 2.863, 11.821], [3.602, 1.123, 5.877], [2.184, 8.722, 16.936], [8.343, 5.433, 6.564], [1.749, 6.509, 8.064], [9.569, 0.53, 12.563], [1.323, 7.772, 19.177], [5.746, 3.326, 8.785], [9.264, 0.898, 9.252], [5.272, 7.263, 9.964], [5.972, 8.356, 8.986], [3.092, 10.142, 5.374], [4.138, 3.494, 8.635], [1.416, 4.281, 19.051], [0.329, 7.88, 22.603], [0.377, 9.631, 24.557], [4.653, 9.987, 17.169], [1.743, 9.629, 23.082], [1.434, 2.588, 20.972], [4.02, 4.474, 19.091], [6.992, 2.622, 23.101], [2.534, 9.417, 19.142], [5.581, 0.877, 22.612], [2.83, 2.703, 19.401], [0.908, 2.67, 15.401], [9.584, 4.373, 24.193], [4.221, 2.661, 20.901], [8.436, 9.627, 24.623], [10.485, 4.446, 20.53], [2.949, 0.893, 15.879], [8.103, 4.372, 22.814], [4.453, 1.63, 18.66], [6.992, 6.123, 23.1], [3.179, 9.627, 24.617], [8.438, 6.127, 24.623], [1.743, 2.628, 23.08], [4.19, 6.207, 20.873], [10.383, 7.766, 20.582], [9.312, 0.657, 18.895], [3.876, 7.732, 18.866], [6.995, 9.624, 23.096], [9.463, 9.626, 20.885], [1.447, 6.033, 20.982], [5.622, 2.623, 24.573], [5.576, 4.372, 22.614], [1.742, 6.129, 23.082], [2.858, 7.88, 22.798], [6.686, 9.57, 20.977], [8.107, 7.874, 22.809], [9.582, 7.875, 24.192], [5.472, 4.444, 20.489], [7.082, 4.303, 19.189], [5.578, 7.868, 22.614], [8.437, 2.622, 24.626], [9.584, 0.876, 24.191], [5.623, 6.121, 24.573], [8.055, 9.651, 19.447], [0.327, 4.378, 22.601], [5.293, 7.897, 20.441], [5.573, 0.921, 15.074], [9.362, 6.046, 20.931], [0.379, 2.628, 24.558], [0.195, 0.856, 20.439], [4.516, 7.416, 16.257], [4.325, 4.376, 24.195], [5.622, 9.625, 24.564], [7.974, 2.453, 19.038], [6.691, 6.33, 20.589], [2.86, 0.877, 22.796], [6.347, 8.517, 18.588], [4.325, 7.876, 24.195], [8.835, 7.799, 19.166], [4.164, 9.78, 20.332], [5.369, 0.984, 20.471], [2.856, 4.381, 22.799], [0.378, 6.127, 24.559], [2.736, 6.081, 19.403], [0.331, 0.882, 22.601], [4.327, 0.875, 24.193], [6.822, 0.795, 19.026], [6.766, 2.559, 20.909], [8.109, 0.875, 22.806], [4.502, 1.998, 16.683], [3.18, 2.628, 24.609], [3.18, 6.13, 24.614], [2.741, 7.301, 16.319], [9.539, 5.071, 18.62], [8.262, 2.635, 16.002], [1.87, 1.463, 14.751], [6.887, 0.04, 14.696], [0.919, 0.041, 14.279], [2.378, 6.92, 12.262], [1.092, 3.992, 17.053], [1.751, 0.842, 19.032], [2.914, 2.246, 13.599], [0.602, 5.215, 13.479], [2.188, 5.924, 17.224], [6.77, 2.626, 16.9], [7.432, 6.318, 17.586], [1.477, 9.629, 20.908], [3.291, 4.875, 13.523], [6.693, 9.094, 15.72], [9.378, 2.881, 17.272], [2.735, 2.989, 17.308], [4.545, 3.449, 15.317], [9.892, 3.933, 12.576], [9.462, 2.694, 20.38], [5.546, 8.648, 17.035], [8.574, 3.621, 14.729], [8.099, 5.966, 18.986], [8.223, 0.903, 15.323]]}, "structure_after_r2SCAN": {"cell_angstrom": [10.5, 10.5, 30.0], "elements": "O Si Si O O Si Si O O Si O O O O O O Si Si O O O O O Si O O O O O Si O O Si Si Si O O O O O Si O Si O O Si O Si O O O O O O Si Si Si O Si O Si O O O O O Si Si Si O O O O O O O Hf O O Hf Hf O Hf O Hf O O Hf O O O Hf O O Hf O Hf O O Hf O O O O Hf O O O Hf Hf O O O Hf O Hf O Hf O O O Hf O Hf O Hf O O O Hf O O Hf O O Hf O Hf O O O Hf O O V O V V V O O Sc O O O O O O O O O O O O Sc O V O V O", "tags": "01110110100100100000110011110000010110001101001101000110001101001101100012212112121121211212222111121122221221122221211121122112121112212211212211111111111111111111111111", "positions_angstrom": [[3.617, 1.126, 7.507], [0.696, 10.259, 12.847], [8.305, 0.874, 12.061], [8.237, 0.752, 10.463], [2.63, 7.328, 5.681], [4.205, 3.335, 13.694], [1.431, 1.626, 10.886], [6.095, 4.151, 5.918], [5.735, 7.619, 11.557], [1.507, 3.139, 6.304], [9.418, 0.23, 6.135], [0.264, 6.666, 10.911], [2.141, 4.634, 6.065], [0.182, 6.115, 6.127], [6.274, 3.009, 10.299], [10.441, 2.784, 5.971], [6.279, 2.517, 6.108], [1.749, 6.162, 6.457], [7.219, 9.412, 6.986], [8.988, 1.961, 8.057], [1.775, 0.356, 11.835], [7.93, 2.459, 12.337], [2.459, 2.173, 5.407], [8.832, 9.543, 7.087], [5.348, 2.845, 12.676], [2.028, 8.353, 10.13], [8.19, 6.847, 11.024], [2.644, 6.697, 14.736], [9.32, 8.074, 6.691], [2.61, 7.685, 8.776], [4.846, 8.746, 6.448], [6.202, 2.205, 7.707], [6.778, 5.261, 6.908], [6.754, 6.266, 11.463], [9.443, 6.507, 7.063], [0.265, 1.198, 9.854], [7.332, -0.113, 12.963], [1.699, 2.822, 7.898], [9.465, 6.393, 8.694], [7.808, 2.2, 5.656], [1.352, 7.68, 11.44], [5.852, 5.758, 10.224], [3.26, 8.761, 6.224], [9.351, 4.541, 10.832], [5.09, 1.649, 5.391], [9.194, 1.832, 6.433], [2.796, 1.799, 10.038], [2.333, 5.789, 13.378], [9.324, 9.931, 8.586], [6.909, 4.901, 12.349], [3.969, 6.852, 9.09], [2.619, 8.9, 7.702], [6.53, 4.688, 8.408], [0.634, 8.687, 12.502], [6.615, 3.352, 11.839], [3.077, 2.262, 8.535], [6.088, 8.315, 7.354], [6.265, 6.781, 6.863], [9.427, 6.044, 10.286], [0.924, 2.822, 11.809], [3.602, 1.123, 5.877], [2.92, 8.447, 16.915], [8.343, 5.433, 6.564], [1.749, 6.509, 8.064], [9.771, 0.517, 12.629], [2.375, 7.563, 19.226], [5.746, 3.326, 8.785], [9.323, 0.897, 9.248], [5.276, 7.251, 9.961], [5.972, 8.356, 8.986], [3.092, 10.142, 5.374], [4.138, 3.494, 8.635], [2.43, 4.133, 19.21], [1.322, 7.646, 22.633], [1.371, 9.397, 24.588], [5.192, 9.617, 17.44], [2.737, 9.395, 23.113], [2.431, 2.33, 21.016], [5.025, 4.25, 19.086], [7.985, 2.388, 23.132], [3.553, 9.221, 19.097], [6.574, 0.643, 22.643], [3.777, 2.48, 19.437], [1.414, 2.647, 15.709], [10.577, 4.139, 24.224], [5.214, 2.438, 20.9], [9.429, 9.393, 24.654], [11.479, 4.234, 20.614], [3.427, 0.8, 15.927], [9.097, 4.138, 22.845], [5.344, 1.421, 18.582], [7.985, 5.889, 23.131], [4.172, 9.393, 24.648], [9.431, 5.892, 24.653], [2.736, 2.394, 23.111], [5.183, 5.991, 20.888], [11.406, 7.557, 20.609], [10.3, 0.451, 18.964], [4.946, 7.458, 18.8], [7.989, 9.39, 23.127], [10.443, 9.377, 20.886], [2.431, 5.851, 21.032], [6.615, 2.388, 24.604], [6.57, 4.138, 22.645], [2.735, 5.895, 23.113], [3.851, 7.646, 22.829], [7.69, 9.326, 20.981], [9.1, 7.64, 22.84], [10.575, 7.641, 24.223], [6.455, 4.225, 20.499], [8.105, 4.082, 19.238], [6.571, 7.634, 22.645], [9.43, 2.388, 24.657], [10.578, 0.642, 24.222], [6.616, 5.887, 24.604], [9.029, 9.408, 19.432], [1.32, 4.144, 22.632], [6.311, 7.678, 20.455], [5.887, 0.684, 15.132], [10.345, 5.822, 20.907], [1.373, 2.394, 24.589], [1.199, 0.592, 20.494], [5.182, 7.167, 16.21], [5.318, 4.142, 24.226], [6.615, 9.391, 24.594], [9.003, 2.199, 19.185], [7.698, 6.117, 20.559], [3.854, 0.643, 22.827], [7.283, 8.31, 18.57], [5.319, 7.642, 24.226], [9.852, 7.551, 19.155], [5.156, 9.532, 20.333], [6.322, 0.77, 20.434], [3.85, 4.147, 22.83], [1.371, 5.892, 24.59], [3.735, 5.858, 19.429], [1.325, 0.648, 22.632], [5.32, 0.641, 24.224], [7.789, 0.586, 19.017], [7.733, 2.323, 20.943], [9.102, 0.641, 22.837], [5.052, 2.026, 16.604], [4.173, 2.394, 24.64], [4.173, 5.896, 24.645], [3.429, 7.052, 16.231], [10.591, 4.754, 18.585], [8.604, 2.56, 15.893], [2.23, 1.391, 14.939], [7.229, -0.148, 14.739], [1.155, 0.086, 14.379], [2.528, 6.86, 12.182], [1.799, 4.006, 17.249], [2.712, 0.596, 19.068], [3.058, 2.143, 13.627], [0.873, 5.17, 13.472], [2.99, 5.722, 17.276], [7.047, 2.759, 16.514], [8.479, 6.06, 17.586], [2.47, 9.395, 20.939], [3.534, 4.72, 13.229], [7.162, 8.906, 15.766], [9.641, 2.62, 17.25], [3.423, 2.86, 17.431], [4.748, 3.409, 15.187], [10.082, 3.947, 12.591], [10.475, 2.468, 20.485], [6.16, 8.345, 17.189], [9.088, 3.499, 14.623], [9.128, 5.718, 18.984], [8.524, 0.803, 15.313]]}, "run_times": ["melt and quench of 2 cells with the learned potential PET-MAD, 64 runs (170 atoms): 3,135 to 6,532 s each on 4 vCPUs (AMD EPYC).", "r²SCAN relaxation, 127 runs (170 atoms): 95 to 1,466 s each on 16 vCPUs (AMD EPYC, Intel Xeon).", "HSE06 single point, 4 runs (170 atoms): 606 to 835 s each on 16 vCPUs (AMD EPYC)."]}